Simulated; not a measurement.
{"material": "A free film of cubic (Fm-3m) HfO2 with (111) faces, 5 layers of cations thick, at its crystal's own lattice, bare", "series": ["A free film of HfO2 with faces that come from the fluorite cube's {111}, 5 layers of cations thick, at its crystal's own lattice, bare. What changes is the phase and its face.", "A free film of HfO2, about 1.5 nm thick, at its crystal's own lattice, bare. What changes is the phase and its face.", "A free film of a compound in the phase cubic (Fm-3m) with (111) faces, 5 layers of cations thick, at its crystal's own lattice, bare. What changes is the compound.", "A free film of cubic (Fm-3m) HfO2 with (111) faces, at its crystal's own lattice, bare. What changes is the thickness.", "A free film of cubic (Fm-3m) HfO2 with (111) faces, 5 layers of cations thick, bare. What changes is the strain.", "A free film of cubic (Fm-3m) HfO2 with (111) faces, 5 layers of cations thick, at its crystal's own lattice, with both faces ended alike. What changes is the ending."], "method": "Plane-wave PAW DFT in VASP 6.6.1, with static nuclei and a 600 eV cutoff, on a neutral periodic film of Hf20O40 with 14 Å of vacuum and a dipole correction. It was cut from the crystal's r²SCAN+rVV10 structure (indexed on a cell of 5.040, 5.040 and 5.040 Å at 90.0°, 90.0° and 90.0°), with a face of 7.127 × 7.127 Å at 60.0°. Energies are on a 1×2 k-mesh that is shifted off Γ. Levels are on a 2×2 one with Γ, which can miss a band's edge, and so are HSE06's energies, as differences from r²SCAN+rVV10's. One-shot HSE06 is HSE06's energy and levels on r²SCAN+rVV10's orbitals, without self-consistency. There is no vibrational energy, substrate or electrode. The learned potential PET-MAD, with an electrostatic term of ours, relaxed 239 arrangements of a face on 1 cut between the layers of cations, with the inside held, and then 24 whole films. It also relaxed 2 starts made from the forms that like films take at another thickness or strain, in a smaller cell or in a like compound. With steps from PET-MAD, r²SCAN+rVV10 relaxed 4 structures, and this is the lowest that keeps the phase. The others ended -0.59, -0.59 and -0.73 eV from it. No larger cell was searched, and no other phase unless this film or a like one fell into it. It was held to the symmetry that it was cut with. The other functionals' values are single points on that structure and on its crystal's. By our own marks, a film keeps its phase if at most a twentieth of its middle layers' bonds break, as few are new, and as vectors they lie within 0.11 Å of the crystal's on average. A bond that moves by over 1.2 Å counts as broken.", "known_errors": ["r²SCAN+rVV10's bare surface energies, as means over Wulff shapes, against 17 measured on oxides, nearly all by calorimetry on powders: 28% off on average (our mark is 25%), and 7 are too large in size; the changes between them are 79% off (mark 50%), and 37 of 49 go the right way. This missed our marks. The measurements disagree too: monoclinic ZrO2 has 3.45 J/m² by its heat of solution (Radha et al., 2009), and 1.93 by that of adsorbing water (Drazin and Castro, 2015).", "r²SCAN+rVV10's shifts of the outer atoms, against 18 from diffraction on TiO2, Al2O3, MgO and ZnO: 64% off on average (our mark is 40%), and 12 are too large in size; 16 of 18 have the right sign. This missed our marks.", "The crystals' ionisation energies in HSE06, one-shot or self-consistent, against 9 from photoemission on oxides and GaN: 7% off on average (our mark is 10%), and 3 are too large in size; the changes between them are 71% off (mark 50%), and 24 of 27 go the right way. This missed our marks.", "A search with twice the effort, from another seed, found a lower form, by over 0.02 J/m², in 0 of 40 bare films that keep their phase. The largest gain was 0.00 J/m², or 0% of their mean surface energy.", "The records give the forms so found, but a film with no such start may have missed as much.", "In PBEsol, Quantum ESPRESSO's energies for each area differ from VASP's by 1.1% on average, in 82 of our bare films.", "On average over the 348 of our bare HfO2 films that had both, one-shot HSE06 differs from self-consistent HSE06 by 0.3% in the energy for each area, +0.05 eV (+0.6%) in the ionisation energy and +0.13 eV (+2.5%) in the gap.", "Another code, our DFT code, with its own PAW files, puts the polar, antipolar and tetragonal crystals' r²SCAN+rVV10 energies over the monoclinic's within 2.1 meV per cation of VASP's, and within 3.5%."], "thickness_at_the_crystal's_density_nm": 1.45, "r²SCAN+rVV10_phase": "Of the 64 bonds that its middle has as cut, it has broken 0, and it has made 0 new. As vectors they lie 0.00 Å from the crystal's. The coordination there is 8.0. So it keeps its phase, but only while its symmetry is held. Without its symmetry, the lowest film that was found lies 0.73 eV a cell (37 meV per cation) lower in r²SCAN+rVV10, at the same lattice. Of the 64 bonds that that one's middle has as cut, it has broken 8, and it has made 0 new. As vectors they lie 0.55 Å from the crystal's. The coordination there is 6.6. So it has left its phase, as it was cut. Of the compound's crystals that we calculated, each turned and strained to fit, the nearest to its middle is polar orthorhombic (Pca2₁), with the atoms a root-mean-square 0.07 Å off, and the next is rhombohedral (R3), at 0.25 Å.", "energies": {"about": "The film's energy over that of its crystal, for the area of its two faces, so it's their mean.", "surface_energy_J_per_m2": {"r²SCAN+rVV10": 1.345, "r²SCAN": 1.089, "PBEsol": 1.042, "LDA": 1.3, "one-shot HSE06": 0.981, "spread_as_percent_of_the_main_value": 27}, "the_compound's_usual_phase": "monoclinic (P2₁/c)", "the_film's_energy_over_that_phase's_crystal_meV_per_cation": {"r²SCAN+rVV10": 572.4, "r²SCAN": 532.2, "PBEsol": 489.6, "LDA": 522.9, "one-shot HSE06": 507.4}, "its_own_crystal's_part_of_that_meV_per_cation": {"r²SCAN+rVV10": 203.1, "r²SCAN": 233.2, "PBEsol": 203.4, "LDA": 166.0, "one-shot HSE06": 238.1}}, "r²SCAN+rVV10_stress": {"about": "The film's stress beyond its crystal's, as the mean of its two faces. It's positive where a face would shrink, and x is along the cell's first axis.", "surface_stress_N_per_m": {"xx": 6.21, "yy": 6.2, "xy": -0.01}}, "levels_eV": {"the_top's_vacuum_over_the_bottom's": {"r²SCAN+rVV10": 0.0, "r²SCAN": 0.0, "PBEsol": 0.0, "LDA": 0.0}, "about_the_edges": "Against the vacuum beside each face. The film's own edges are its last filled and first empty levels, wherever in the film they lie. The crystal's edges are those of the bulk, placed by the mean potential at the middle layers' cations, so they leave out surface states and confinement.", "the_film's_own_edges": {"r²SCAN+rVV10": {"top": {"ionisation_energy": 7.23, "electron_affinity": 2.74}, "bottom": {"ionisation_energy": 7.23, "electron_affinity": 2.74}, "gap": 4.49}, "one-shot HSE06": {"top": {"ionisation_energy": 7.94, "electron_affinity": 2.27}, "bottom": {"ionisation_energy": 7.94, "electron_affinity": 2.27}, "gap": 5.67}}, "the_crystal's_edges": {"r²SCAN+rVV10": {"top": {"ionisation_energy": 7.2, "electron_affinity": 2.9}, "bottom": {"ionisation_energy": 7.2, "electron_affinity": 2.9}, "gap": 4.3}, "one-shot HSE06": {"top": {"ionisation_energy": 7.9, "electron_affinity": 2.44}, "bottom": {"ionisation_energy": 7.9, "electron_affinity": 2.44}, "gap": 5.45}}}, "r²SCAN+rVV10_structure": {"about": "Coordinations are Hoppe's effective ones, with their weighted bond lengths. An anion's charge is Bader's, with its hydrogens'. A face's anions are those down to 1.2 Å under its outer layer of cations.", "space_group_within_0.05_A": "P-3m1", "its_cut_leaves_two_like_faces": true, "the_crystal": {"coordination": 8.0, "bond_A": 2.182, "bader_charge_e": 2.7, "anions": ["8 O on 4 cations at 2.18 Å, -1.35 e"]}, "layers_of_cations_from_the_top": {"coordination": [7.0, 8.0, 8.0, 8.0, 7.0], "bond_A": [2.182, 2.178, 2.184, 2.178, 2.182], "bader_charge_e": [2.68, 2.7, 2.7, 2.7, 2.68]}, "spacings_between_them_A": [2.866, 2.919, 2.919, 2.866], "their_changes_from_the_crystal's_percent": [-1.5, 0.3, 0.3, -1.5], "each_face's_anions_and_any_foreign_ones_inside": {"top": ["4 O on 3 cations at 2.20 Å, -1.35 e", "4 O on 4 cations at 2.17 Å, -1.35 e"], "bottom": ["4 O on 3 cations at 2.20 Å, -1.35 e", "4 O on 4 cations at 2.17 Å, -1.35 e"]}, "cell_A": [[7.127, 0.0, 0.0], [3.564, 6.172, 0.0], [0.0, 0.0, 27.1]], "fractional_positions": {"O": "0.1667 0.1667 0.7425; 0.6667 0.6667 0.7425; 0.1667 0.6667 0.7425; 0.6667 0.1667 0.7425; 0.3333 0.3333 0.6866; 0.8333 0.8333 0.6866; 0.8333 0.3333 0.6866; 0.3333 0.8333 0.6866; 0.5000 0.5000 0.6349; 0.0000 0.0000 0.6349; 0.5000 0.0000 0.6349; 0.0000 0.5000 0.6349; 0.6667 0.6667 0.5808; 0.1667 0.1667 0.5808; 0.1667 0.6667 0.5808; 0.6667 0.1667 0.5808; 0.8333 0.8333 0.5268; 0.3333 0.3333 0.5268; 0.8333 0.3333 0.5268; 0.3333 0.8333 0.5268; 0.0000 0.0000 0.4732; 0.5000 0.5000 0.4732; 0.5000 0.0000 0.4732; 0.0000 0.5000 0.4732; 0.1667 0.1667 0.4192; 0.6667 0.6667 0.4192; 0.1667 0.6667 0.4192; 0.6667 0.1667 0.4192; 0.3333 0.3333 0.3651; 0.8333 0.8333 0.3651; 0.8333 0.3333 0.3651; 0.3333 0.8333 0.3651; 0.5000 0.5000 0.3134; 0.0000 0.0000 0.3134; 0.5000 0.0000 0.3134; 0.0000 0.5000 0.3134; 0.1667 0.1667 0.2575; 0.6667 0.6667 0.2575; 0.1667 0.6667 0.2575; 0.6667 0.1667 0.2575", "Hf": "0.0000 0.0000 0.7135; 0.0000 0.5000 0.7135; 0.5000 0.0000 0.7135; 0.5000 0.5000 0.7135; 0.3333 0.3333 0.6077; 0.3333 0.8333 0.6077; 0.8333 0.3333 0.6077; 0.8333 0.8333 0.6077; 0.6667 0.6667 0.5000; 0.6667 0.1667 0.5000; 0.1667 0.6667 0.5000; 0.1667 0.1667 0.5000; 0.0000 0.0000 0.3923; 0.0000 0.5000 0.3923; 0.5000 0.0000 0.3923; 0.5000 0.5000 0.3923; 0.3333 0.3333 0.2865; 0.3333 0.8333 0.2865; 0.8333 0.3333 0.2865; 0.8333 0.8333 0.2865"}}, "run_times": ["a crystal's r²SCAN+rVV10 relaxation in VASP, with steps from PET-MAD, 6 runs (12 atoms): 264 to 519 s each on 8 vCPUs (AMD EPYC).", "a search of the faces with the learned potential PET-MAD, 2 runs (60 atoms): 264 to 602 s each on 16 vCPUs (Intel Xeon).", "a film's r²SCAN+rVV10 relaxation in VASP, with steps from PET-MAD, 5 runs (60 atoms): 724 to 2,263 s each on 16 vCPUs (AMD EPYC, Intel Xeon).", "relaxations with the learned potential PET-MAD (60 atoms): 118 s on 8 vCPUs (AMD EPYC).", "a film's single points in VASP, in r²SCAN+rVV10, r²SCAN, PBEsol and the LDA, with Bader's charges by critic2 (60 atoms): 776 s on 16 vCPUs (Intel Xeon).", "a film's one-shot HSE06 single point in VASP, after one in r²SCAN+rVV10 (60 atoms): 1,085 s on 16 vCPUs (AMD EPYC).", "a crystal's single points in VASP, in r²SCAN+rVV10, r²SCAN, PBEsol and the LDA, with Bader's charges by critic2, 2 runs (12 atoms): 202 to 262 s each on 8 vCPUs (AMD EPYC).", "a crystal's one-shot HSE06 single point in VASP, after one in r²SCAN+rVV10, 3 runs (12 atoms): 135 to 287 s each on 8 vCPUs (AMD EPYC).", "a crystal's r²SCAN+rVV10 relaxation in VASP, with steps from PET-MAD, 3 runs (12 to 24 atoms): 415 to 482 s each on 16 vCPUs (AMD EPYC).", "a crystal's single points in VASP, in r²SCAN+rVV10, r²SCAN, PBEsol and the LDA, with Bader's charges by critic2 (12 atoms): 176 s on 16 vCPUs (AMD EPYC)."]}